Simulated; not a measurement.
{"formula": "Fe2NiPt5", "space_group": "Pbam", "property": "Bader charges", "method": {"name": "r²SCAN, with Bader's analysis of the density", "program": "our DFT code", "known_error": "In our tests on over 100 crystals, our DFT code's and VASP's mean charges of an element differed by 0.01 e in the median, and by about 0.3 e at most, in perchlorates, where our DFT code's match a calculation with all the electrons."}, "notes": ["Sites are numbered by element in the order of the structure's list, and are given only where an element's atoms differ by 0.05 e or more.", "A Bader charge is not an oxidation state: in a salt it's usually smaller, and in an alloy it also counts how the atoms share the space.", "Our own script averages the atoms' charges, and gives any maximum of the density on a bond between two like atoms of a non-metal or metalloid to those atoms.", "Electrons between the atoms, as in an electride, count as an atom's unless the density has a maximum there.", "The values leave out spin–orbit coupling.", "The remaining notes are on the crystal's structure and ground state.", "r²SCAN puts the magnetic metals Cr, Fe and Co too low in energy beside many of their compounds, so one that has been made can seem unstable, most of all where that element is among its competing phases.", "r²SCAN can give a metal moments that are too large, or that the real one lacks, and can choose the wrong order."], "structure": {"cell": {"a": 5.419, "b": 10.802, "c": 3.866}, "sites": [["Fe", "4g", 0.2428, 0.3755, 0], ["Ni", "2b", 0, 0, 0.5], ["Pt", "2d", 0, 0.5, 0.5], ["Pt", "4g", 0.2325, 0.1179, 0], ["Pt", "4h", 0.0183, 0.7553, 0.5]], "relaxed_in": "r²SCAN", "starting_structure": "a calculated one from the Alexandria database"}, "values": {"mean_charges_e": {"Fe": 0.99, "Ni": 0.33, "Pt": -0.46}, "charges_of_unlike_sites_e": {"Pt1": -0.48, "Pt2": -0.49, "Pt3": -0.43}, "mean_basin_volumes_Å3": {"Fe": 9.6, "Ni": 10.4, "Pt": 16.7}}, "ground_state": {"method": "r²SCAN", "program": "our DFT code", "energy_above_hull_meV_per_atom": 7, "magnetic_order": "ferromagnetic"}, "run_times": {"this_property": ["Our DFT code, r²SCAN single point with Bader charges (16 atoms, 420 k-points, spin-polarised): 1.8 min on 16 vCPUs (AMD EPYC)."]}}